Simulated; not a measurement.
{"formula": "VFeAlC", "space_group": "P-3m1", "property": "orbital make-up of the electronic states", "method": {"name": "r²SCAN, with Löwdin's projections of the states", "program": "our DFT code", "known_error": "In our tests on 61 crystals, our DFT code and VASP agreed within 0.05 eV on a centre and 1 point on a share nine times in ten, but another choice of orbitals often changes a share by 10 to 60% of itself, and typically moves a centre by 0.1 eV, or by 0.3 for an early metal's d and 0.7 for a metal's p."}, "notes": ["Our DFT code projects the states on free atoms' orbitals, made orthogonal by Löwdin's method, and our own script averages over energy, so counts and shares are approximate.", "A shell's centre is the mean energy of the middle 80% of its filled states, over all its element's atoms, and its marks are the means around their 10% and 90% points. Its count includes its share of the bonds, so a formally empty shell has one too.", "Energies are from the Fermi level, and states are counted down to −12 eV, or −17 for V 3d, Al 3p and C 2p. A shell may have gaps between its marks, so its centre is a mean and needn't be a level. Weight in a distant band can pull a mark far out, and the centre too.", "Densities of states are of both spins, and are converged to about 5%, except beside narrow peaks and in dips. Those at the Fermi level are averaged over about 0.1 eV, so beside a steep edge they take in its tail.", "The rest of the states lies in shells that aren't named, such as most elements' outer s, or in no orbital, as between the atoms. Most metals' empty p shells aren't projected on, so their neighbours' counts and shares take in part of that weight.", "The remaining notes are on the crystal's structure and ground state.", "r²SCAN puts the magnetic metals Cr, Fe and Co too low in energy beside many of their compounds, so one that has been made can seem unstable, most of all where that element is among its competing phases.", "r²SCAN can give a metal moments that are too large, or that the real one lacks, and can choose the wrong order."], "caution": "The crystal's structure or ground state is in some doubt; see the notes after the results.", "values": {"filled_shells": {"V 3d": {"electrons_per_atom": 3.9, "centre_eV": -2.69, "lower_mark_eV": -6.5, "upper_mark_eV": -0.5}, "Fe 3d": {"electrons_per_atom": 6.7, "centre_eV": -3.09, "lower_mark_eV": -5.9, "upper_mark_eV": -1.0}, "Al 3p": {"electrons_per_atom": 2.3, "centre_eV": -3.97, "lower_mark_eV": -8.0, "upper_mark_eV": -1.5}, "C 2p": {"electrons_per_atom": 3.3, "centre_eV": -5.27, "lower_mark_eV": -7.3, "upper_mark_eV": -3.0}}, "states_at_the_fermi_level_per_eV_per_atom": 0.51, "mean_states_per_eV_per_atom_in_ranges_from_the_fermi_level": {"−1.5 to 0 eV": 0.46, "−0.3 to 0 eV": 0.44, "0 to 0.3 eV": 0.48, "0 to 1.5 eV": 0.66}, "shares_at_the_fermi_level_percent": {"V 3d": 54, "Fe 3d": 28, "C 2p": 7, "Al 3p": 5, "the rest": 6}, "states_at_the_fermi_level_per_eV_per_atom_of_its_element": {"V 3d": 1.11, "Fe 3d": 0.58, "Al 3p": 0.1, "C 2p": 0.14}}, "structure": {"cell": {"a": 2.849, "c": 12.759}, "sites": [["V", "2d", "1/3", "2/3", 0.0895], ["Fe", "2d", "1/3", "2/3", 0.4187], ["Al", "2d", "1/3", "2/3", 0.7421], ["C", "1a", 0, 0, 0], ["C", "1b", 0, 0, 0.5]], "relaxed_in": "r²SCAN", "starting_structure": "a guess, made by putting other elements into a known structure and scaling its cell"}, "ground_state": {"method": "r²SCAN", "program": "our DFT code", "energy_above_hull_meV_per_atom": 166, "magnetic_order": "antiferromagnetic", "kind_of_order_is_decided_in_this_method": false}, "notes_on_the_results": {"notes": ["Within 1.5 eV of the Fermi level the density of states, per eV and atom and averaged over about 0.1 eV, is highest (1.42) at +0.55 eV. It stays above half of that from +0.38 to +0.72 eV. Within 1.5 eV of the Fermi level it is lowest (0.26) at −0.40 eV.", "The remaining notes are on the crystal's structure and ground state.", "The magnetic order is undecided, since the lowest states are too close to rank with confidence."]}, "run_times": {"this_property": ["Our DFT code, r²SCAN single point with density of states (16 atoms, 588 k-points, 2,028-point k-mesh for the density of states, spin-polarised): 32 s on 16 vCPUs (AMD EPYC)."]}}